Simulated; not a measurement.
{"series": "Wet etching by H₃PO₄, with 3 further water molecules: Si–NHSiH₃, with NH₂ or OH on the centre", "what_changes": "the number of OH groups on the centre", "about": "These values are gathered from the members' own records, and the series may have further members that aren't given here. A pair of members is compared in the methods that have both. The methods disagree on it if two put it in opposite orders, each by more than any stated margin, and it's otherwise too close to tell if one is within that margin. Signs are counted likewise. A percentage is null where the mean size is within the margin. Agreement between methods doesn't show that they're right.", "quantities": [{"quantity": "the free-energy barrier at 25 °C, in kJ/mol, as the largest rise from the separate reactants, their complex or an intermediate", "methods_and_checks": ["Each cluster is a free molecule, whose name gives the bond that breaks after a dash, or as atoms 1 and 2 of its SMILES, and one step's rate isn't a film's etch rate. The functionals' values are def2-TZVPD single points by PySCF 2.15.1, in SMD water unless another continuum is named, on B3LYP-D4's structures, which a learned potential proposed, and with B3LYP-D4's vibrations. Any CCSD(T) is Psi4 1.11's DLPNO, with MP2's correction to the basis limit and ωB97M-V's solvation. The separate reactants are the cluster alone, and the etchant with its waters, each at 1 mol/L but for water, which is pure. Every method's barrier is along the path whose top is the lowest found by ωB97M-V, though it may start from a minimum beside that path, and every method's highest free energy is on that same path, which needn't be the lowest by the other methods. These calculations missed their check against measurements. ωB97M-V's barriers are 13 kJ/mol (17%) off on average for molecules in water, and order 49 of 53 clearly different pairs rightly, but its differences are about as far off as the measured ones are large. Against films' etch rates it's 27 kJ/mol (30%) off for Si, Ge and their compounds, and 44 (54%) too low for metals' oxides. It orders only 24 of 35 clear pairs of films rightly, and wrongly makes nitride faster than silica in dilute HF, and Ge slower than Si in H₂O₂."]}, {"quantity": "the path's highest free energy above the separate reactants at 25 °C, in kJ/mol", "methods_and_checks": ["Each cluster is a free molecule, whose name gives the bond that breaks after a dash, or as atoms 1 and 2 of its SMILES, and one step's rate isn't a film's etch rate. The functionals' values are def2-TZVPD single points by PySCF 2.15.1, in SMD water unless another continuum is named, on B3LYP-D4's structures, which a learned potential proposed, and with B3LYP-D4's vibrations. Any CCSD(T) is Psi4 1.11's DLPNO, with MP2's correction to the basis limit and ωB97M-V's solvation. The separate reactants are the cluster alone, and the etchant with its waters, each at 1 mol/L but for water, which is pure. Every method's barrier is along the path whose top is the lowest found by ωB97M-V, though it may start from a minimum beside that path, and every method's highest free energy is on that same path, which needn't be the lowest by the other methods. These calculations missed their check against measurements. ωB97M-V's barriers are 13 kJ/mol (17%) off on average for molecules in water, and order 49 of 53 clearly different pairs rightly, but its differences are about as far off as the measured ones are large. Against films' etch rates it's 27 kJ/mol (30%) off for Si, Ge and their compounds, and 44 (54%) too low for metals' oxides. It orders only 24 of 35 clear pairs of films rightly, and wrongly makes nitride faster than silica in dilute HF, and Ge slower than Si in H₂O₂."], "members": [{"member": "Si(NH₂)₃–NHSiH₃", "ωB97M-V": 7.8, "PBE0-D3(BJ)": 4.6, "r²SCAN-D4": 4.5, "LC-ωPBE-D3(BJ)": 4.6, "CCSD(T)": 16.0, "ωB97M-V in C-PCM": 18.1}, {"member": "Si(NH₂)₂(OH)–NHSiH₃", "ωB97M-V": 9.0, "PBE0-D3(BJ)": -1.6, "r²SCAN-D4": -8.3, "LC-ωPBE-D3(BJ)": -0.6, "CCSD(T)": 18.1, "ωB97M-V in C-PCM": 22.1}, {"member": "Si(NH₂)(OH)₂–NHSiH₃", "ωB97M-V": 9.4, "PBE0-D3(BJ)": 8.3, "r²SCAN-D4": 0.7, "LC-ωPBE-D3(BJ)": 10.8, "ωB97M-V in C-PCM": 8.3}, {"member": "Si(OH)₃–NHSiH₃", "ωB97M-V": 42.7, "PBE0-D3(BJ)": 39.0, "r²SCAN-D4": 34.1, "LC-ωPBE-D3(BJ)": 43.8, "CCSD(T)": 49.6, "ωB97M-V in C-PCM": 39.8}], "agreement": {"margin": 4.0, "all methods": {"on_each_member's_sign": {"agree": 2, "disagree": 1, "too_close_to_tell": 1}, "on_each_pair's_order": {"agree": 3, "disagree": 2, "too_close_to_tell": 1}}, "PBE0-D3(BJ) against ωB97M-V": {"on_each_member's_sign": {"agree": 3, "disagree": 0, "too_close_to_tell": 1}, "on_each_pair's_order": {"agree": 3, "disagree": 0, "too_close_to_tell": 3}, "mean_difference": -4.65, "mean_absolute_difference_as_percent_of_the_mean_size": 27.0, "mean_absolute_difference_in_changes_between_members_as_percent_of_their_mean_size": 27.6}, "r²SCAN-D4 against ωB97M-V": {"on_each_member's_sign": {"agree": 2, "disagree": 1, "too_close_to_tell": 1}, "on_each_pair's_order": {"agree": 3, "disagree": 0, "too_close_to_tell": 3}, "mean_difference": -9.48, "mean_absolute_difference_as_percent_of_the_mean_size": 55.0, "mean_absolute_difference_in_changes_between_members_as_percent_of_their_mean_size": 40.1}, "LC-ωPBE-D3(BJ) against ωB97M-V": {"on_each_member's_sign": {"agree": 3, "disagree": 0, "too_close_to_tell": 1}, "on_each_pair's_order": {"agree": 3, "disagree": 0, "too_close_to_tell": 3}, "mean_difference": -2.58, "mean_absolute_difference_as_percent_of_the_mean_size": 22.2, "mean_absolute_difference_in_changes_between_members_as_percent_of_their_mean_size": 35.5}, "ωB97M-V in C-PCM against ωB97M-V": {"on_each_member's_sign": {"agree": 4, "disagree": 0}, "on_each_pair's_order": {"agree": 3, "disagree": 0, "too_close_to_tell": 3}, "mean_difference": 4.85, "mean_absolute_difference_as_percent_of_the_mean_size": 39.8, "mean_absolute_difference_in_changes_between_members_as_percent_of_their_mean_size": 56.5}, "CCSD(T) against ωB97M-V": {"on_each_member's_sign": {"agree": 3, "disagree": 0}, "on_each_pair's_order": {"agree": 2, "disagree": 0, "too_close_to_tell": 1}, "mean_difference": 8.07, "mean_absolute_difference_as_percent_of_the_mean_size": 40.7, "mean_absolute_difference_in_changes_between_members_as_percent_of_their_mean_size": 6.3}}}, {"quantity": "the free energy of the whole reaction with the neutral reagent, between separate molecules with no explicit water at 25 °C, in kJ/mol", "methods_and_checks": ["Each cluster is a free molecule, whose name gives the bond that breaks after a dash, or as atoms 1 and 2 of its SMILES, and one step's rate isn't a film's etch rate. The functionals' values are def2-TZVPD single points by PySCF 2.15.1, in SMD water unless another continuum is named, on B3LYP-D4's structures, which a learned potential proposed, and with B3LYP-D4's vibrations. Any CCSD(T) is Psi4 1.11's DLPNO, with MP2's correction to the basis limit and ωB97M-V's solvation. The separate reactants are the cluster alone, and the etchant with its waters, each at 1 mol/L but for water, which is pure.", "Against eight measured equilibria, ωB97M-V's net reactions are 28 kJ/mol (109%) too favourable for the four in which HF replaces a borate's OH, and 6 (47%) off on average for the rest."], "members": [{"member": "Si(NH₂)₃–NHSiH₃", "note": "The form of N[Si](N)(N)OP(=O)(O)O that is used has NH₃(Si) and O(P) in place of the named form's NH₂(Si) and OH(P), since none was found that is clearly lower by ωB97M-V.", "ωB97M-V": -74.6, "PBE0-D3(BJ)": -76.4, "r²SCAN-D4": -79.8, "LC-ωPBE-D3(BJ)": -78.6, "CCSD(T)": -73.0, "ωB97M-V in C-PCM": -64.8}, {"member": "Si(NH₂)₂(OH)–NHSiH₃", "note": "The form of N[Si](N)(O)OP(=O)(O)O that is used has NH₃(Si) and O(P) in place of the named form's NH₂(Si) and OH(P), since none was found that is clearly lower by ωB97M-V.", "ωB97M-V": -62.8, "r²SCAN-D4": -69.1, "LC-ωPBE-D3(BJ)": -65.9, "CCSD(T)": -62.4, "ωB97M-V in C-PCM": -55.9}, {"member": "Si(NH₂)(OH)₂–NHSiH₃", "note": "The form of N[Si](O)(O)OP(=O)(O)O that is used has NH₃(Si) and O(P) in place of the named form's NH₂(Si) and OH(P), since none was found that is clearly lower by ωB97M-V.", "ωB97M-V": -43.5, "PBE0-D3(BJ)": -45.2, "r²SCAN-D4": -50.0, "LC-ωPBE-D3(BJ)": -45.0, "CCSD(T)": -43.3, "ωB97M-V in C-PCM": -39.1}, {"member": "Si(OH)₃–NHSiH₃", "ωB97M-V": -30.0, "PBE0-D3(BJ)": -28.2, "r²SCAN-D4": -32.0, "LC-ωPBE-D3(BJ)": -28.0, "CCSD(T)": -30.6, "ωB97M-V in C-PCM": -35.9}]}]}